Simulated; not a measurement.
{"formula": "Ba2Zn3InGa4", "space_group": "P-4m2", "property": "Bader charges", "method": {"name": "r²SCAN, with Bader's analysis of the density", "program": "our DFT code", "known_error": "In our tests on over 100 crystals, our DFT code's and VASP's mean charges of an element differed by 0.01 e in the median, and by about 0.3 e at most, in perchlorates, where our DFT code's match a calculation with all the electrons."}, "notes": ["Sites are numbered by element in the order of the structure's list, and are given only where an element's atoms differ by 0.05 e or more.", "A Bader charge is not an oxidation state: in a salt it's usually smaller, and in an alloy it also counts how the atoms share the space.", "Our own script averages the atoms' charges, and gives any maximum of the density on a bond between two like atoms of a non-metal or metalloid to those atoms.", "Electrons between the atoms, as in an electride, count as an atom's unless the density has a maximum there."], "structure": {"cell": {"a": 4.532, "c": 11.124}, "sites": [["Ba", "2g", 0, 0.5, 0.2571], ["Zn", "1a", 0, 0, 0], ["Zn", "2g", 0, 0.5, 0.6228], ["In", "1b", 0.5, 0.5, 0], ["Ga", "1c", 0.5, 0.5, 0.5], ["Ga", "1d", 0, 0, 0.5], ["Ga", "2g", 0, 0.5, 0.8588]], "relaxed_in": "r²SCAN", "starting_structure": "a calculated one from the Alexandria database"}, "values": {"mean_charges_e": {"Ba": 1.21, "Zn": -0.24, "In": -0.11, "Ga": -0.39}, "charges_of_unlike_sites_e": {"Zn1": -0.15, "Zn2": -0.29, "Ga1": -0.29, "Ga2": -0.29, "Ga3": -0.5}, "mean_basin_volumes_Å3": {"Ba": 26.4, "Zn": 19.9, "In": 25.0, "Ga": 22.7}}, "ground_state": {"method": "r²SCAN", "program": "our DFT code", "energy_above_hull_meV_per_atom": 40, "magnetic_order": "none"}, "run_times": {"this_property": ["Our DFT code, r²SCAN single point with Bader charges (10 atoms, 384 k-points): 41 s on 4 vCPUs (AMD EPYC)."]}}